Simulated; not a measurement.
{"formula": "Sr3Ca2Bi3", "space_group": "P6_3/mcm", "property": "Bader charges", "method": {"name": "r²SCAN+rVV10, with Bader's analysis of the density", "program": "our DFT code", "known_error": "In our tests on over 100 crystals, our DFT code's and VASP's mean charges of an element differed by 0.01 e in the median, and by about 0.3 e at most, in perchlorates, where our DFT code's match a calculation with all the electrons."}, "notes": ["A Bader charge is not an oxidation state: in a salt it's usually smaller, and in an alloy it also counts how the atoms share the space.", "Our own script averages the atoms' charges, and gives any maximum of the density on a bond between two like atoms of a non-metal or metalloid to those atoms.", "Electrons between the atoms, as in an electride, count as an atom's unless the density has a maximum there.", "The values leave out spin–orbit coupling."], "caution": "The crystal's structure or ground state is in some doubt; see the notes after the results.", "structure": {"cell": {"a": 9.513, "c": 7.194}, "sites": [["Sr", "6g", 0.252, 0, 0.25], ["Ca", "4d", "1/3", "2/3", 0], ["Bi", "6g", 0.6069, 0, 0.25]], "relaxed_in": "r²SCAN+rVV10", "starting_structure": "a calculated one, made by putting other elements into a structure from the Materials Project or the Crystallography Open Database and relaxing it with the learned potential PET-OMat"}, "values": {"mean_charges_e": {"Sr": 1.26, "Ca": 1.36, "Bi": -2.06}, "mean_basin_volumes_Å3": {"Sr": 24.0, "Ca": 16.5, "Bi": 56.2}, "electrons_outside_the_atoms_per_formula_unit": 0.33}, "ground_state": {"method": "r²SCAN+rVV10", "program": "our DFT code", "energy_above_hull_meV_per_atom": 14, "magnetic_order": "ferromagnetic", "kind_of_order_is_decided_in_this_method": false}, "notes_on_the_results": {"notes": ["The density has maxima away from the nuclei, whose 0.33 electrons per formula unit belong to no atom.", "The basins leave out 3% of the cell, where the density is under 0.001 electrons per bohr³ or belongs to no atom.", "The remaining notes are on the crystal's structure and ground state.", "The magnetic order is undecided, since a rougher run with opposed spins, which are slight within the atomic spheres, ended near or below parallel spins and wasn't followed up. DFT often gives a metal weak moments that the real one lacks, so this one's may not be real.", "The ground state's bands, in r²SCAN+rVV10, touch or overlap only slightly, and that functional can close a real gap."]}, "run_times": {"this_property": ["Our DFT code, r²SCAN+rVV10 single point with Bader charges (16 atoms, 189 k-points, spin-polarised): 52 s on 16 vCPUs (AMD EPYC)."]}}